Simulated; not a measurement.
{"formula": "K4BiPu3O12", "space_group": "I4/mmm", "property": "band gap", "method": {"name": "HSE06, without phonons or spin–orbit coupling", "program": "dft", "known_error": "We have no test on such magnets, and in our tests on four magnetic dioxides of actinides HSE06 missed the measured gap by 0.3 eV on average."}, "notes": ["Whether the gap is direct is left open, since the calculated cell is nearly 4 copies of a smaller one, whose bands it folds together.", "Spin–orbit coupling, which is left out, may narrow this gap.", "In our tests on 266 insulators with bismuth, it took 0.45 eV off the gap in the median, and up to 1.7.", "HSE06 with spin–orbit coupling isn't set up here for magnets.", "The remaining notes are on the crystal's structure and ground state.", "A partly filled 5f shell has several states in r²SCAN, and a calculation can end in one that is up to 0.1 eV per atom above the lowest, with another gap and another ranking of the magnetic orders. An order of the 5f electrons can distort a crystal far more here than it really does: in our tests it strained a cubic one by 3.5%.", "r²SCAN puts the filled 5f levels of plutonium too high and the empty ones too low, so the real gap may be much wider than r²SCAN's, as it was by 1.5 to 2 eV in our tests of three dioxides.", "r²SCAN can choose the wrong magnetic order, or give one to a crystal that really has none."], "caution": "The crystal's structure or ground state is in some doubt; see the notes after the results.", "values": {"band_gap_eV": 1.8, "gap_type": null, "least_direct_gap_eV": null, "band_gap_with_spin_orbit_eV": null}, "structure": {"cell": {"a": 8.586, "c": 8.583}, "sites": [["K", "8f", 0.25, 0.25, 0.25], ["Bi", "2a", 0, 0, 0], ["Pu", "2b", 0, 0, 0.5], ["Pu", "4c", 0, 0.5, 0], ["O", "4d", 0, 0.5, 0.25], ["O", "4e", 0, 0, 0.2657], ["O", "8i", 0.2689, 0, 0], ["O", "8j", 0.2664, 0.5, 0]], "relaxed_in": "r²SCAN", "starting_structure": "a calculated one from the Alexandria database"}, "ground_state": {"method": "r²SCAN", "program": "dft", "energy_above_hull_meV_per_atom": 27, "band_gap_eV": 0.46, "band_gap_with_spin_orbit_eV": 0.0, "magnetic_order": "ferrimagnetic"}, "notes_on_the_results": {"notes": ["The remaining notes are on the crystal's structure and ground state.", "The crystal's relaxation began in space group Im-3m with 20 atoms in the primitive cell, and didn't keep that symmetry.", "The ground state's moments on plutonium are the spins alone, without the orbital moments that spin–orbit coupling brings. The real moments on plutonium, and their order, may be quite different, or they may vanish."]}, "run_times": {"this_property": ["HSE06 single point with band energies, 2 runs (20 atoms, 3×3×3 k-mesh, bands at 5 k-points, spin-polarised): 2.5 to 4.0 min each on 16 vCPUs.", "PBEsol+U single point, 2 runs (20 atoms, 2×2×2 k-mesh, spin-polarised): 12 to 28 s each on 4 vCPUs (Intel Xeon).", "PBEsol+U search for the lowest filling of the orbitals (20 atoms, 2×2×2 k-mesh, spin-polarised, light settings): 2.9 min on 4 vCPUs (Intel Xeon).", "Together these used 1.9 vCPU-hours."]}}